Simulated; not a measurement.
{"formula": "C9H12N2O3", "space_group": "P-1", "property": "orbital make-up of the electronic states", "method": {"name": "r²SCAN+rVV10, with Löwdin's projections of the states", "program": "our DFT code", "known_error": "In our tests on 61 crystals, our DFT code and VASP agreed within 0.05 eV on a centre and 1 point on a share nine times in ten, but another choice of orbitals often changes a share by 10 to 60% of itself, and typically moves a centre by 0.1 eV, or by 0.3 for an early metal's d and 0.7 for a metal's p."}, "notes": ["Our DFT code projects the states on free atoms' orbitals, made orthogonal by Löwdin's method, and our own script averages over energy, so counts and shares are approximate.", "A shell's centre is the mean energy of the middle 80% of its filled states, over all its element's atoms, and its marks are the means around their 10% and 90% points. Its count includes its share of the bonds, so a formally empty shell has one too.", "Energies are from the valence-band top, and states are counted down to −12 eV. A shell may have gaps between its marks, so its centre is a mean and needn't be a level. Weight in a distant band can pull a mark far out, and the centre too.", "The shares of the highest filled and the lowest empty state are means over any states that are degenerate with them. Those within 0.3 eV can differ, since a flatter band nearby can outweigh that state.", "The rest of the states lies in shells that aren't named, such as most elements' outer s, or in no orbital, as between the atoms.", "The remaining notes are on the crystal's structure and ground state.", "In a crystal of molecules, the gap in r²SCAN+rVV10 was typically 35 to 45% narrower than by G₀W₀ in our tests."], "caution": "Some of these results are doubtful; see the notes after them.", "values": {"filled_shells": {"C 2p": {"electrons_per_atom": 2.7, "centre_eV": -4.64, "lower_mark_eV": -9.5, "upper_mark_eV": -1.3}, "H 1s": {"electrons_per_atom": 0.8, "centre_eV": -5.29, "lower_mark_eV": -11.4, "upper_mark_eV": -2.2}, "O 2p": {"electrons_per_atom": 4.5, "centre_eV": -3.55, "lower_mark_eV": -7.6, "upper_mark_eV": -0.3}, "N 2p": {"electrons_per_atom": 3.5, "centre_eV": -4.62, "lower_mark_eV": -10.8, "upper_mark_eV": -1.0}}, "shares_within_0.3_eV_of_the_valence_band_top_percent": {"O 2p": 53, "C 2p": 33, "H 1s": 8, "N 2p": 3, "the rest": 3}, "shares_within_0.3_eV_of_the_conduction_band_bottom_percent": {"C 2p": 66, "O 2p": 26, "N 2p": 5, "the rest": 3}, "shares_of_the_highest_filled_state_percent": {"O 2p": 64, "C 2p": 21, "H 1s": 10, "N 2p": 2, "the rest": 3}, "shares_of_the_lowest_empty_state_percent": {"C 2p": 66, "O 2p": 25, "N 2p": 6, "the rest": 4}}, "structure": {"cell": {"a": 5.849, "b": 6.755, "c": 11.913, "alpha": 79.02, "beta": 86.41, "gamma": 88.87}, "sites": [["C", "2i", 0.0104, 0.2427, 0.4825], ["C", "2i", 0.0405, 0.181, 0.0997], ["C", "2i", 0.1869, 0.7005, 0.3694], ["C", "2i", 0.1964, 0.8133, 0.8422], ["C", "2i", 0.2465, 0.6518, 0.2581], ["C", "2i", 0.3104, 0.7806, 0.6461], ["C", "2i", 0.3269, 0.6267, 0.8956], ["C", "2i", 0.3267, 1.0066, 0.8378], ["C", "2i", 0.3445, 0.722, 0.4471], ["H", "2i", 0.0234, 0.1799, 0.0092], ["H", "2i", 0.1342, 0.0463, 0.138], ["H", "2i", 0.1347, 0.3152, 0.1067], ["H", "2i", 0.1459, 0.2196, 0.4205], ["H", "2i", 0.2384, 0.4911, 0.8853], ["H", "2i", 0.23, 0.1366, 0.7955], ["H", "2i", 0.3301, 0.6264, 0.9872], ["H", "2i", 0.3508, 0.0245, 0.9255], ["H", "2i", 0.4329, 0.6315, 0.2411], ["H", "2i", 0.5022, 0.626, 0.8594], ["H", "2i", 0.4944, 0.9998, 0.7936], ["H", "2i", 0.5296, 0.7149, 0.4427], ["O", "2i", 0.1114, 0.6327, 0.1871], ["O", "2i", 0.1441, 0.7981, 0.722], ["O", "2i", 0.4849, 0.2201, 0.3454], ["N", "2i", 0.0346, 0.2758, 0.5852], ["N", "2i", 0.218, 0.758, 0.5416]], "relaxed_in": "r²SCAN+rVV10", "starting_structure": "a measured one from the Crystallography Open Database"}, "ground_state": {"method": "r²SCAN+rVV10", "program": "our DFT code", "energy_above_hull_meV_per_atom": 201, "magnetic_order": "none"}, "notes_on_the_results": {"notes": ["What a shell has below the lowest energy that is counted, as in the 2s bands of N, O and F, is left out, so its count can be short. That limit may run through a band here, so the marks and centres of H 1s and N 2p may depend on it.", "The remaining notes are on the crystal's structure and ground state.", "Its volume ends 10% smaller than in the measured structure from which it began. The calculation leaves out thermal and zero-point expansion."]}, "run_times": {"this_property": ["Our DFT code, r²SCAN+rVV10 single point with density of states (52 atoms, 60 k-points, 450-point k-mesh for the density of states): 2.6 min on 16 vCPUs (Intel Xeon)."]}}